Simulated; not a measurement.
{"formula": "LaTiO3", "space_group": "Pnma", "property": "a calculation that gave no result", "of": {"calculation": "a core-hole calculation", "settings": {"element": "O", "functional": "r2scan+u"}}, "method": {"name": "a core-hole calculation in r²SCAN+U, for the crystal as relaxed in r²SCAN+U (U = 1.4 eV on Ti)", "program": "dft"}, "notes": ["The remaining notes are on the crystal's structure and ground state.", "r²SCAN+U can choose the wrong magnetic order, or give one to a crystal that really has none.", "A U can give moments to a compound with one d electron that really has none, as it does the metal SrVO₃, and VO₂, whose ions really pair."], "caution": "The crystal's structure or ground state is in some doubt; see the notes after the results.", "structure": {"cell": {"a": 5.637, "b": 7.963, "c": 5.621}, "sites": [["La", "4c", 0.0517, 0.25, 0.4922], ["Ti", "4a", 0, 0, 0], ["O", "4c", 0.4907, 0.25, 0.585], ["O", "8d", 0.1999, 0.5424, 0.7093]], "relaxed_in": "r²SCAN+U (U = 1.4 eV on Ti)", "starting_structure": "a measured one from the Crystallography Open Database"}, "ground_state": {"method": "r²SCAN+U", "program": "dft", "energy_above_hull_meV_per_atom": 0, "magnetic_order": "antiferromagnetic"}, "notes_on_the_results": {"notes": ["The DFT code gave no binding energy, since with the hole the supercell's moments or occupations changed by more than it allows for a hole.", "The remaining notes are on the crystal's structure and ground state.", "The lowest calculated mixture of competing phases rests on the fitted energy of Ti, with which that metal's compounds are usually off by 0.1 eV for each of its atoms, and seldom by over 0.3. Alloys and other metal-rich compounds of Ti are left out in r²SCAN+U, and one of them might lower the mixture."]}, "run_times": {"this_calculation": ["r²SCAN+U single point (20 atoms, 32 k-points, spin-polarised): 17 s on 4 vCPUs (AMD EPYC).", "PBEsol+U DFPT permittivity and Born charges with their ground state (20 atoms, 150 k-points, 600-point k-mesh for the field's response in a reduced basis, spin-polarised): 6.3 min on 32 vCPUs (AMD EPYC).", "pydefect, image-charge correction: 1 s on 4 vCPUs (Intel Xeon).", "r²SCAN+U ΔSCF core-level binding energy from a ground state and a core-hole run (80 atoms, 2×2×2 k-mesh, spin-polarised): 4.6 min on 16 vCPUs (AMD EPYC).", "r²SCAN+U ΔSCF core-level binding energy from a ground state and a core-hole run, with its final state rejected (80 atoms, 2×2×2 k-mesh, spin-polarised): 5.7 min on 16 vCPUs (AMD EPYC).", "Together these used 6.1 vCPU-hours."]}}